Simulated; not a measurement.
{"formula": "MoZn5Al8", "space_group": "I-4m2", "property": "plasma frequency and Fermi velocity", "method": {"name": "r²SCAN", "program": "The DFT code and BoltzTraP2 26.3.1", "known_error": "In our tests on 28 metals, its plasma frequencies missed the measured ones by 13% in the median and were mostly too high, most of all in the magnets Fe and FeSn, at 1.7 and 2.6 times the measured."}, "notes": ["BoltzTraP2 interpolated the bands from 641 irreducible k-points. The sums over the Fermi surface are at 300 K, without spin–orbit coupling. The plasma frequency is Drude's, unscreened. All electrons are taken to have one mean free path λ, which isn't calculated. Correlations that make electrons heavier are left out."], "structure": {"cell": {"a": 8.402, "c": 6.424}, "sites": [["Mo", "2a", 0, 0, 0], ["Zn", "2c", 0, 0.5, 0.25], ["Zn", "8i", 0.28, 0, 0.286], ["Al", "8g", 0.2192, 0.2192, 0], ["Al", "8i", 0.1865, 0, 0.6785]], "relaxed_in": "r²SCAN", "starting_structure": "a calculated one from the Alexandria database"}, "values": {"plasma_frequency_eV": 3.97, "rms_fermi_velocity_1e5_m_per_s": 5.41, "resistivity_times_mean_free_path_1e-16_ohm_m2": 19.2, "lowest_plasma_frequency_eV": 3.46, "highest_plasma_frequency_eV": 4.2, "resistivity_times_mean_free_path_along_best_axis_1e-16_ohm_m2": 17.2, "resistivity_times_mean_free_path_along_worst_axis_1e-16_ohm_m2": 25.4}, "ground_state": {"method": "r²SCAN", "program": "dft", "energy_above_hull_meV_per_atom": 111, "magnetic_order": "none"}, "notes_on_the_results": {"notes": ["The plasma frequency is 4.20 eV in the ab plane and 3.46 along c, with a root mean square of 3.97. On their own k-mesh, these sums have 0.33 states per eV and atom at the Fermi level.", "The resistivity times λ is 17.2 × 10⁻¹⁶ Ω m² in the ab plane and 25.4 along c, with a harmonic mean of 19.2."]}, "run_times": {"this_property": ["r²SCAN single point with band energies (14 atoms, 192 k-points, bands at 42 k-points): 26 s on 4 vCPUs (Intel Xeon).", "r²SCAN single point with band energies, 6 runs (14 atoms, 192 k-points): from 9 s (bands at 102 k-points) to 34 s (bands at 320 k-points) on 16 vCPUs, summing to 2.0 min.", "BoltzTraP2, band interpolation and Boltzmann transport, 4 runs (14 atoms, 6 bands): from 4 s (42 irreducible k-points) to 9 s (641 irreducible k-points) on 4 vCPUs (AMD EPYC), summing to 30 s.", "Together these used 36 vCPU-minutes."]}}